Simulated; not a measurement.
{"formula": "YCoP", "space_group": "I4_1md", "property": "orbital make-up of the electronic states", "method": {"name": "r²SCAN, with Löwdin's projections of the states", "program": "our DFT code", "known_error": "In our tests on 61 crystals, our DFT code and VASP agreed within 0.05 eV on a centre and 1 point on a share nine times in ten, but another choice of orbitals often changes a share by 10 to 60% of itself, and typically moves a centre by 0.1 eV, or by 0.3 for an early metal's d and 0.7 for a metal's p."}, "notes": ["Our DFT code projects the states on free atoms' orbitals, made orthogonal by Löwdin's method, and our own script averages over energy, so counts and shares are approximate.", "A shell's centre is the mean energy of the middle 80% of its filled states, over all its element's atoms, and its marks are the means around their 10% and 90% points. Its count includes its share of the bonds, so a formally empty shell has one too.", "Energies are from the Fermi level, and states are counted down to −12 eV, or −17 for Y 4d and P 3p. A shell may have gaps between its marks, so its centre is a mean and needn't be a level. Weight in a distant band can pull a mark far out, and the centre too.", "Densities of states are of both spins, and are converged to about 5%, except beside narrow peaks and in dips. Those at the Fermi level are averaged over about 0.1 eV, so beside a steep edge they take in its tail.", "The rest of the states lies in shells that aren't named, such as most elements' outer s, or in no orbital, as between the atoms. Most metals' empty p shells aren't projected on, so their neighbours' counts and shares take in part of that weight.", "The d shell of Y is wide enough to take in part of the neighbours' states, so its weight in the filled states and at the Fermi level can be too high.", "The remaining notes are on the crystal's structure and ground state.", "r²SCAN puts the magnetic metals Cr, Fe and Co too low in energy beside many of their compounds, so one that has been made can seem unstable, most of all where that element is among its competing phases.", "r²SCAN can give a metal moments that are too large, or that the real one lacks, and can choose the wrong order."], "caution": "The crystal's structure or ground state is in some doubt; see the notes after the results.", "structure": {"cell": {"a": 3.898, "c": 13.225}, "sites": [["Y", "4a", 0, 0, 0], ["Co", "4a", 0, 0, 0.4124], ["P", "4a", 0, 0, 0.5811]], "relaxed_in": "r²SCAN", "starting_structure": "a calculated one from the Alexandria database"}, "values": {"filled_shells": {"Y 4d": {"electrons_per_atom": 2.2, "centre_eV": -2.84, "lower_mark_eV": null, "upper_mark_eV": -0.5}, "Co 3d": {"electrons_per_atom": 8.0, "centre_eV": -1.69, "lower_mark_eV": -3.9, "upper_mark_eV": -0.6}, "P 3p": {"electrons_per_atom": 3.9, "centre_eV": -4.11, "lower_mark_eV": -5.6, "upper_mark_eV": -1.6}}, "states_at_the_fermi_level_per_eV_per_atom": 0.72, "mean_states_per_eV_per_atom_in_ranges_from_the_fermi_level": {"−1.5 to 0 eV": 1.17, "−0.3 to 0 eV": 0.63, "0 to 0.3 eV": 0.75, "0 to 1.5 eV": 0.57}, "shares_at_the_fermi_level_percent": {"Co 3d": 56, "Y 4d": 22, "P 3p": 14, "the rest": 8}, "states_at_the_fermi_level_per_eV_per_atom_of_its_element": {"Y 4d": 0.47, "Co 3d": 1.21, "P 3p": 0.31}}, "ground_state": {"method": "r²SCAN", "program": "our DFT code", "energy_above_hull_meV_per_atom": 163, "magnetic_order": "ferromagnetic", "kind_of_order_is_decided_in_this_method": false}, "notes_on_the_results": {"notes": ["Part of Y 4d lies far down, among the s bands, which pull its lower mark down to −8.5 eV, so that isn't given as a value.", "Within 1.5 eV of the Fermi level the density of states, per eV and atom and averaged over about 0.1 eV, is highest (1.91) at −1.20 eV. It stays above half of that from −2.33 to −0.48 eV, which reaches beyond those 1.5 eV. Within 1.5 eV of the Fermi level it is lowest (0.32) at the upper end of that range.", "The remaining notes are on the crystal's structure and ground state.", "The magnetic order is undecided, since the lowest states are too close to rank with confidence."]}, "run_times": {"this_property": ["Our DFT code, r²SCAN single point with density of states (6 atoms, 10×10×10 k-mesh, 18×18×18 k-mesh for the density of states, spin-polarised): 73 s on 16 vCPUs (AMD EPYC)."]}}